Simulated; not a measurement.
{"formula": "Sc5NiRh4", "space_group": "P4/mmm", "property": "relaxed structure and formation energy", "method": {"name": "r²SCAN", "program": "dft", "known_error": "On alloys and other crystals with few anions or none in our tests, it missed measured formation enthalpies by 0.05 eV per atom and volumes by 1.5% on average. Its competing phases and elements may have used any of our builds. Put on one zero, their energies agreed within 0.13 meV per atom in nine of ten, but about one magnetic run in fifty ended in another state."}, "notes": ["A learned potential took the relaxation's first steps, and DFT finished it. No distortion of lower symmetry was looked for, except any that an order of spins or orbitals brings, so the crystal may be unstable against one.", "The hull is built from a list of measured and predicted phases of these elements, in the same method. Most of those were relaxed by a learned potential and then loosely by DFT, which in a few left the potential's cell as it was.", "In our tests the cohesive energies of 22 transition metals missed by 0.4 eV per atom on average, and a compound carries its elements' errors in proportion.", "The states at the Fermi level are averaged over about 0.1 eV.", "A label such as Sc1 counts that element's sites, in the structure's order.", "The formation energy is relative to hcp Sc (ferromagnetic in r²SCAN, unlike the real metal; the moments lower that metal by about 40 meV per Sc atom), ferromagnetic fcc Ni and fcc Rh.", "Our list of phases has no other structure of this formula, so none was compared."], "values": {"formation_energy_eV_per_atom": -0.946, "energy_above_hull_meV_per_atom": 7, "cohesive_energy_eV_per_atom": 5.6, "band_gap_eV": 0.0, "states_at_fermi_level_per_eV_per_atom": 0.44, "unenhanced_sommerfeld_coefficient_mJ_per_K2_per_mol_of_atoms": 1.03, "density_g_per_cm3": 7.06, "volume_Å3_per_atom": 16.36, "magnetic_order": "none", "dimensions_of_bonding": 3, "is_polar": false, "nearest_neighbours_Å": {"Sc–Ni": 2.74, "Sc–Rh": 2.77}, "neighbours": {"Sc1": "8 Rh at 2.78 Å and 6 Sc (4 at 3.19 and 2 at 3.24 Å)", "Sc2": "8 Rh at 2.78 Å and 6 Sc (4 at 3.19 and 2 at 3.24 Å)", "Sc3": "4 Ni at 2.74 Å, 4 Rh at 2.77 Å and 6 Sc (1 at 3.10, 4 at 3.19 and 1 at 3.24 Å)", "Ni": "8 Sc at 2.74 Å, 2 Rh at 3.16 Å and 4 Ni at 3.19 Å", "Rh1": "8 Sc at 2.78 Å and 6 Rh (4 at 3.19 and 2 at 3.24 Å)", "Rh2": "8 Sc (4 at 2.77 and 4 at 2.78 Å), 1 Ni at 3.16 Å and 5 Rh (4 at 3.19 and 1 at 3.24 Å)"}, "lowest_mixture_of_other_formulas": [{"formula": "ScRh", "space_group": "Pm-3m", "share_of_atoms": 0.8, "formation_energy_eV_per_atom": -1.075, "structure_is_from": "the Materials Project"}, {"formula": "ScNi", "space_group": "Pm-3m", "share_of_atoms": 0.2, "formation_energy_eV_per_atom": -0.466, "structure_is_from": "the Materials Project"}], "energy_above_that_mixture_meV_per_atom": 7}, "structure": {"cell": {"a": 3.192, "c": 16.054}, "sites": [["Sc", "1a", 0, 0, 0], ["Sc", "2g", 0, 0, 0.2018], ["Sc", "2g", 0, 0, 0.4034], ["Ni", "1d", 0.5, 0.5, 0.5], ["Rh", "2h", 0.5, 0.5, 0.101], ["Rh", "2h", 0.5, 0.5, 0.303]], "relaxed_in": "r²SCAN", "before_relaxation": {"source": "a calculated one from the Open Quantum Materials Database", "space_group": "P4/mmm", "cell": {"a": 3.212, "c": 16.147}, "sites": [["Sc", "1a", 0, 0, 0], ["Sc", "2g", 0, 0, 0.2014], ["Sc", "2g", 0, 0, 0.4033], ["Ni", "1d", 0.5, 0.5, 0.5], ["Rh", "2h", 0.5, 0.5, 0.1007], ["Rh", "2h", 0.5, 0.5, 0.3024]]}}, "notes_on_the_results": {"notes": ["The relaxed crystal is itself among the listed phases, one from OQMD.", "No lower state came from starting with parallel or opposed spins. The first, coarse run had moments, which died in the relaxation."]}, "run_times": {"relaxation_and_ground_state": ["The learned potential PET-OMat, first guess at the structure, which DFT may not use (10 atoms): 14 s on 4 vCPUs (AMD EPYC).", "r²SCAN single point, 6 runs (10 atoms): from 10 s (288 k-points, light settings) to 23 s (288 k-points, spin-polarised, light settings) on 4 vCPUs (AMD EPYC), summing to 1.8 min.", "r²SCAN single point, 4 runs (20 atoms, 144 k-points, spin-polarised, light settings): 17 to 26 s each on 16 vCPUs (AMD EPYC), summing to 85 s.", "r²SCAN relaxation, 2 runs (10 atoms, 256 k-points, spin-polarised, 5 steps): 16 to 23 s each on 16 vCPUs.", "r²SCAN single point with band energies (10 atoms, 288 k-points, bands at 162 k-points): 16 s on 16 vCPUs (Intel Xeon).", "Together these used 45 vCPU-minutes."]}}